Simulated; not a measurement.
{"formula": "Li2LaNpO2Te2", "space_group": "P4mm", "property": "relaxed structure and formation energy", "method": {"name": "r²SCAN", "program": "dft", "known_error": "On compounds of Pa to Cm in our tests, with or without rVV10, it missed over 50 measured formation enthalpies by 0.07 to 0.08 eV per atom and 147 volumes by 2.2% on average."}, "notes": ["A learned potential took the relaxation's first steps, and DFT finished it. No distortion of lower symmetry was looked for, except any that an order of spins or orbitals brings, so the crystal may be unstable against one.", "In our tests the cohesive energies of Th to Cm missed by up to 1 eV per atom.", "A label such as Te1 counts that element's sites, in the structure's order.", "A partly filled 5f shell has several states in r²SCAN, and a calculation can end in one that is up to 0.1 eV per atom above the lowest, with another gap and another ranking of the magnetic orders.", "The moments on neptunium are the spins alone, without the orbital moment, which opposes the spin and is usually as large or larger. The real moments on neptunium, and their order, may be quite different, or they may vanish.", "Neptunium has no stable isotope, so this crystal is radioactive.", "r²SCAN can choose the wrong magnetic order, or give one to a crystal that really has none."], "structure": {"cell": {"a": 4.182, "c": 9.669}, "sites": [["Li", "2c", 0.5, 0, 0], ["La", "1a", 0, 0, 0.384], ["Np", "1b", 0.5, 0.5, 0.6246], ["O", "2c", 0.5, 0, 0.5068], ["Te", "1a", 0, 0, 0.8179], ["Te", "1b", 0.5, 0.5, 0.1848]], "relaxed_in": "r²SCAN", "before_relaxation": {"source": "a calculated one from the Open Quantum Materials Database", "space_group": "P4mm", "cell": {"a": 4.186, "c": 9.643}, "sites": [["Li", "2c", 0.5, 0, 0], ["La", "1a", 0, 0, 0.3796], ["Np", "1b", 0.5, 0.5, 0.6241], ["O", "2c", 0.5, 0, 0.4988], ["Te", "1a", 0, 0, 0.8146], ["Te", "1b", 0.5, 0.5, 0.1791]]}}, "values": {"formation_energy_eV_per_atom": -2.385, "cohesive_energy_eV_per_atom": 5.09, "band_gap_eV": 1.49, "gap_is_direct": false, "least_direct_gap_eV": 1.53, "density_g_per_cm3": 6.65, "volume_Å3_per_atom": 21.13, "magnetic_order": "antiferromagnetic", "kind_of_order_is_decided_in_this_method": true, "net_moment_μB_per_formula_unit": 0.0, "dimensions_of_bonding": 3, "is_polar": true, "nearest_neighbours_Å": {"Np–O": 2.38, "La–O": 2.4, "Li–Te": 2.73}, "neighbours": {"Li": "4 Te (2 at 2.73 and 2 at 2.75 Å) [LiTe₄ tetrahedron, angles 99 to 115°]", "La": "4 O at 2.40 Å and 4 Te at 3.53 Å [LaO₄Te₄ square antiprism; 1 more Te at 4.20 Å]", "Np": "4 O at 2.38 Å and 4 Te at 3.50 Å [NpO₄Te₄ square antiprism]", "O": "2 Np at 2.38 Å and 2 La at 2.40 Å", "Te1": "4 Li at 2.73 Å and 4 Np at 3.50 Å", "Te2": "4 Li at 2.75 Å and 4 La at 3.53 Å"}, "shortest_distances_of_other_pairs_Å": {"Li–Li": 2.96, "La–Np": 3.76}}, "notes_on_the_results": {"notes": ["Through its 4 Te, Li shares edges with 4 Li, 2 La and 2 Np, and corners with 4 Li (Li–Te–Li 99 to 100°), 4 La and 4 Np. Through its 4 O and 4 Te, La shares faces with 4 La, edges with 4 Li and 4 Np, and corners with 8 Li and 4 La. Through its 4 O and 4 Te, Np shares faces with 4 Np, edges with 4 Li and 4 La, and corners with 8 Li and 4 Np.", "The formation energy is relative to bcc Li, double hcp La, α-Np, O₂ molecules and trigonal Te.", "No energy above the hull was calculated in this method.", "Its gap is called direct or indirect in the zone of the magnetic cell, which is twice as large as the crystal's primitive cell and folds its bands. r²SCAN puts the filled 5f levels of neptunium too high and the empty ones too low, so the real gap may be much wider than r²SCAN's. Spin–orbit coupling, which is left out, splits the 5f bands of neptunium, and may change the band gap markedly.", "The gap can differ in other magnetic orders that lie close in energy.", "The f electrons can settle in several states here, and a plain start needn't reach the lowest. So after a first relaxation and search of the magnetic orders, the DFT code searched for it, on coarse settings and with no symmetry imposed. The r²SCAN structure and order were then found again, starting from that search's orbitals, which have less symmetry than the structure that is given, as the final ones may. A lower state may still exist, as in a larger cell. Each search of the orbitals was also tried with a negligible U, of 10⁻⁶ eV, which can change where it ends. The crystal isn't compared with competing phases, since their orbitals weren't searched in that way. The ground state wasn't run with spin–orbit coupling."]}, "run_times": {"relaxation_and_ground_state": ["The learned potential PET-OMat, first guess at the structure, which DFT may not use (8 atoms): 8 s on 4 vCPUs (Intel Xeon).", "r²SCAN single point, 19 runs (spin-polarised): from 32 s (16 atoms, 32 k-points, light settings) to 3.5 min (16 atoms, 128 k-points) on 4 vCPUs (Intel Xeon), summing to 22 min.", "r²SCAN relaxation, 5 runs (spin-polarised): from 2.1 min (8 atoms, 256 k-points, 2 steps) to 11 min (16 atoms, 144 k-points, 4 steps) on 4 vCPUs (Intel Xeon), summing to 22 min.", "r²SCAN search for the lowest filling of the orbitals, 6 runs (spin-polarised, light settings): from 37 s (8 atoms, 16 k-points) to 4.5 min (16 atoms, 8 k-points) on 4 vCPUs (Intel Xeon), summing to 10 min.", "r²SCAN single point with band energies, 2 runs (16 atoms, 144 k-points, spin-polarised): 4.0 min (bands at 29 k-points) and 5.7 min (bands at 66 k-points) on 4 vCPUs (Intel Xeon).", "Together these used 4.3 vCPU-hours."]}}